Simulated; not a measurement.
{"formula": "Ba3Pt2Au", "space_group": "Cmmm", "property": "optical response and colour of a metal", "method": {"name": "r²SCAN", "program": "dft", "known_error": "In our tests on 21 metals, its reflectance near 633 nm missed the measured one by 4 percentage points in the median, but by 19 to 28 in copper, TiN and AuAl₂, and in an earlier test by 38 in VN."}, "notes": ["The spectrum is that of independent particles, without local fields or spin–orbit coupling. The free electrons' damping isn't calculated, but taken as 0.1 eV. The transitions between bands are smeared by 0.1 eV, and their lifetimes, which would smooth peaks and dips, are left out.", "A reflectance is a flat surface's at normal incidence, and the colour is that of its mirror reflection in daylight. They and ε are means over polarisations. The film is free-standing and has that mean ε, and the sunlight is AM1.5G. The sphere is far smaller than the wavelength, and a value for a range is a mean over photon energy.", "The lowest plasmon is taken as the first energy at which ε₁ rises through zero with an ε₂ under 2, or under 5 if that zero is sharp. The strongest peak of energy loss can lie far higher. Over 8 eV ε₁ often grazes zero, so the plasmon can be many eV wide, and another zero could have counted. Its energy hasn't been tested against measurement."], "values": {"unscreened_plasma_energy_of_free_electrons_eV": 3.87, "least_unscreened_plasma_energy_over_polarisations_eV": 3.45, "polarisation_of_plasmon_and_onset": "along a", "lowest_plasmon_eV": 9.01, "interband_onset_eV": null, "reflectance_percent": {"450 nm": 45, "550 nm": 45, "633 nm": 44, "650 nm": 43}, "permittivity_at_633_nm": {"ε1": 12, "ε2": 15}, "interband_ε2": {"0.5 eV": 16, "0.75 eV": 5.8, "1 eV": 3.8, "1.25 eV": 3.5, "1.5 eV": 5.0, "2 eV": 16, "3 eV": 13, "5 eV": 6.3}, "colour_CIELAB": {"L*": 73, "a*": -1, "b*": 0, "C*": 1}, "sunlight_absorbed_by_an_opaque_piece_percent": 56, "daylight_through_a_10_nm_film_percent": 27, "width_of_hyperbolic_range_eV": 0.0, "absorption_of_a_small_sphere_in_water_um2_per_um3": {"400 to 700 nm": 14, "700 to 1350 nm": 8.7}, "mean_interband_ε2_from_800_to_2500_nm": 5.7}, "structure": {"cell": {"a": 5.496, "b": 16.324, "c": 3.88}, "sites": [["Ba", "2a", 0, 0, 0], ["Ba", "4i", 0, 0.326, 0], ["Pt", "4j", 0, 0.1624, 0.5], ["Au", "2c", 0.5, 0, 0.5]], "relaxed_in": "r²SCAN", "starting_structure": "a calculated one from the Alexandria database"}, "ground_state": {"method": "r²SCAN", "program": "dft", "energy_above_hull_meV_per_atom": 50, "magnetic_order": "none"}, "notes_on_the_results": {"notes": ["The free electrons' plasma energy is 3.87 eV (4.1 along a, 3.5 along b and 4.0 along c). The plasmon is given for light polarised along a, where the crystal conducts best. That polarisation's ε₁ first rises through zero at 1.10 eV, but with an ε₂ of 4.6 that is too damped to count as a plasmon. With such a loss a zero counts only if its width is under a fifth of its energy, and this one's width is 0.35 eV. The lowest zero that is sharp, or has little loss, is the plasmon at 9.01 eV.", "Up to 8 eV, the mean ε₂ of the transitions between bands has a local peak of 17 at 2.2 eV. For light polarised along a, the ε₂ of the transitions between bands is already over 1 at 0.3 eV, the lowest energy that is looked at, so no onset is given. A clear window, in which it stays under 1 just above the plasmon, is looked for only where the plasmon lies under 5 eV.", "Between 0.5 and 5 eV, a small sphere of it in water absorbs with its most prominent peak at 1.02 eV, where its cross-section for each volume is 21 μm² per μm³ and ε is −3.4 + 4.9i for the polarisation that absorbs most. By 5 eV that cross-section has risen further, to 62. The sphere's plasmon needs ε₁ near −3.5 and a small ε₂.", "From 3.66 eV to 4.16 eV, ε₁ is negative for one polarisation and positive for another, and that is the widest of several such stretches. But to count as hyperbolic it has to be larger in size than ε₂ in both, and no such range is 0.05 eV wide. Within that stretch it comes nearest at 3.84 eV, where ε is −0.98 + 7.2i along a, −1.8 + 7.1i along b and 0.33 + 7.7i along c."]}, "run_times": {"this_property": ["r²SCAN single point with independent-particle optics (6 atoms, 336 k-points, 168-point k-mesh for the optics, 118 bands, k·p interpolation between the k-points): 68 s on 4 vCPUs (AMD EPYC)."]}}